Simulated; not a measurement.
{"formula": "Sr6Cr2RuO12", "space_group": "C2/m", "property": "surface energy and work function", "of": {"face": "(1 0 0)", "termination": "half a plane of O, with SrO at 0.46 Å beneath it as cut"}, "method": {"name": "r²SCAN on a slab", "program": "dft", "known_error": "In our r²SCAN tests on four faces of Fe and Ni, work functions were 0.25 to 1.0 eV too low, and Fe's mean surface energy matched measurement; other magnets' are untested."}, "notes": ["The slab was started in the crystal's magnetic order, and no other was tried at the face.", "The surface stress is rough: in our test on one face of a metal, it went from 0.8 to 1.9 N/m with the mesh and the thickness.", "The moments are sizes, for each element's outermost atoms, however deep those lie. Each is within a sphere whose radius is about 0.4 of its atom's shortest bond, so a change in that bond at the face changes the value by that alone.", "The cut leaves half of one plane on each side, and a face that ends in a whole plane can have very different values.", "The cut breaks 26.9 Sr–O (2.47 to 2.65 Å) and 5.4 Cr–O (1.89 Å) bonds per nm², for the two new faces together.", "The slab's atoms weren't shaken in DFT, so any distortion that orders the orbitals at the face may have been missed. In our tests with a U on six faces whose ions have a choice of orbitals, shaking lowered two surface energies, by 12 and 23%.", "The slab is bare and stoichiometric. A learned potential (PET-OMat) chose its cut and starting positions, from which r²SCAN relaxed it. A reconstruction may have been missed, and no other thickness was tried.", "The remaining notes are on the crystal's structure and ground state.", "Without a U, r²SCAN can turn an insulating oxide or halide with moments into a metal.", "r²SCAN can give a metal moments that are too large, or that the real one lacks, and can choose the wrong order."], "caution": "Some of these results are doubtful; see the notes after them.", "values": {"surface_energy_J_per_m2": 1.22, "work_function_eV": null, "tensile_surface_stress_averaged_over_directions_N_per_m": -1.2, "outer_atoms_move_out_from_slab_middle_A": {"O": -0.22}, "moment_within_spheres_of_topmost_atoms_μB": {"Cr": 1.35, "Ru": 1.25}, "their_moment_within_spheres_in_the_crystal_μB": {"Cr": 1.86, "Ru": 1.35}}, "structure": {"cell": {"a": 16.181, "b": 5.393, "c": 6.891, "beta": 113.02}, "sites": [["Sr", "4i", 0.1213, 0, 0.7099], ["Sr", "4i", 0.2186, 0, 0.2937], ["Sr", "4i", 0.451, 0, 0.7048], ["Cr", "4i", 0.3321, 0, 0.9995], ["Ru", "2a", 0, 0, 0], ["O", "4e", 0.25, 0.25, 0], ["O", "4i", 0.0525, 0, 0.3171], ["O", "4i", 0.2798, 0, 0.6832], ["O", "4i", 0.3858, 0, 0.3177], ["O", "8j", 0.0842, 0.2523, 1.0002]], "relaxed_in": "r²SCAN", "starting_structure": "a guess, made by putting other elements into another crystal's structure, and relaxing or resizing it with learned potentials", "slab": {"atoms": 42, "thickness_A": 14.9, "surface_cell": {"a": 5.39, "b": 6.89, "gamma": 90.0}}}, "ground_state": {"method": "r²SCAN", "program": "dft", "energy_above_hull_meV_per_atom": 3, "magnetic_order": "ferrimagnetic", "kind_of_order_is_decided_in_this_method": false}, "notes_on_the_results": {"notes": ["The crystal has next to no gap, but the slab has one of 0.45 eV, and its Fermi level is taken at the middle of that. So its levels are unreliable, and aren't given as values.", "By its gap, even the slab's middle seems to have lost the crystal's carriers. So the surface energy and stress may depend on the slab's thickness, and needn't be a thick crystal's.", "In r²SCAN+U (U = 1 eV on Cr) the crystal has a gap of 0.16 eV. Here it's relaxed and cut without the U, which our slabs keep only for closed shells, or for magnets with a clear gap. The slab's d or f electrons may still have settled in other orbitals than the crystal's, which isn't checked directly.", "The remaining notes are on the crystal's structure and ground state.", "The magnetic order is undecided, since the lowest states are too close to rank with confidence.", "The ground state's Fermi level lies about 0.3 eV below a gap of about 0.5 eV, with 1 hole between them for every 21 atoms.", "The ground state leaves out spin–orbit coupling, which is strong on Ru, and can change or remove the moments, and with them the order and any gap."]}, "run_times": {"this_property": ["The learned potential PET-OMat, first guess at the structure, which DFT may not use (21 atoms): 9 s on 4 vCPUs (AMD EPYC).", "The learned potential PET-OMat, screening and relaxations of candidate slabs, 4 runs: from 77 s (at most 96 atoms, 1 face) to 6.7 min (at most 96 atoms, 16 faces) on 16 vCPUs (AMD EPYC), summing to 12 min.", "r²SCAN relaxation in a fixed cell, 3 runs (spin-polarised, cell with vacuum): from 94 s (42 atoms, 49 k-points, 7 steps) to 13 min (63 atoms, 30 k-points, 11 steps) on 16 vCPUs, summing to 17 min.", "r²SCAN single point, 6 runs (spin-polarised): from 75 s (21 atoms, 11×11×11 k-mesh) to 9.0 min (63 atoms, 56 k-points, cell with vacuum) on 16 vCPUs, summing to 27 min.", "r²SCAN single point with band energies (42 atoms, 88 k-points, bands at 22 k-points, spin-polarised, cell with vacuum): 8.5 min on 16 vCPUs (Intel Xeon).", "Together these used 17 vCPU-hours.", "These runs were for 3 cuts of its faces together."]}}